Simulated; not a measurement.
{"formula": "Ag2SiF8", "space_group": "C2/m", "property": "refractive index and optical absorption", "method": {"name": "r²SCAN by independent particles, moved to HSE06's gap, without excitons, local fields, phonons or spin–orbit coupling", "program": "dft", "known_error": "We have no test on magnets, and in our tests on 54 other crystals with direct gaps over 1.2 eV, it missed the refractive index measured below the gap by 3% on average."}, "notes": ["The onsets share the error of HSE06's gap. We have no test on such magnets, and in our tests on 44 magnetic insulators of 3d metals HSE06 missed the measured gap by 0.7 eV on average.", "The remaining notes are on the crystal's structure and ground state.", "r²SCAN can choose the wrong magnetic order, or give one to a crystal that really has none."], "caution": "Some of these results are doubtful; see the notes after them.", "values": {"refractive_index_at_long_wavelengths": 1.75, "electronic_permittivity": 3.05, "refractive_index_at_589_nm": 1.9, "refractive_index_at_589_nm_by_polarisation": {"along b": 1.66, "at 28° from a": 1.89, "at 26° from c": 2.11}, "birefringence_at_long_wavelengths": 0.306, "birefringence_at_589_nm": 0.454, "abbe_number": null, "onset_of_direct_absorption_at_1_per_μm_eV": 2.7, "onset_above_band_gap_eV": 0.15, "onset_of_direct_absorption_at_10_per_μm_eV": 2.78, "direct_absorption_at_589_nm_per_μm": 0, "efficiency_of_an_ideal_solar_cell_0.5_μm_thick_by_direct_absorption_percent": 8.2}, "structure": {"cell": {"a": 8.757, "b": 6.974, "c": 4.58, "beta": 92.4}, "sites": [["Ag", "4i", 0.3584, 0, 0.7468], ["Si", "2a", 0, 0, 0], ["F", "4i", 0.1208, 0, 0.7121], ["F", "4i", 0.4088, 0, 0.2575], ["F", "8j", 0.1095, 0.1689, 0.1657]], "relaxed_in": "r²SCAN", "starting_structure": "a calculated one from the Alexandria database"}, "ground_state": {"method": "r²SCAN", "program": "dft", "energy_above_hull_meV_per_atom": 42, "magnetic_order": "antiferromagnetic"}, "notes_on_the_results": {"notes": ["Every transition is moved up by 1.78 eV, which makes the least direct gap 2.70 eV, as in HSE06. The band gap in HSE06 is 2.55 eV, and without phonons nothing is absorbed between the two.", "The transition across r²SCAN's least direct gap is forbidden or nearly so: its Kane energy 2|p|²/m is under 0.01 eV. No transition at that point up to 3.0 eV higher has a mean Kane energy of 1 eV. But absorption is strong just above that gap, so the transition across the least direct gap doesn't describe the edge.", "Some polarisation reaches 1 per μm at 2.70 eV, and at 2.78 eV all of them do, a spread of 0.08 eV. The first polarisation lies at 25° from c and the last at 15° from a, 78° apart.", "Up to 10 eV, the mean ε₂, smoothed by 0.1 eV, has peaks of 2.9 at 3.0 eV, 1.8 at 4.6 eV and 2.1 at 5.8 eV.", "The mean index rises by 0.2518 from 656 to 486 nm, for an Abbe number of 3.6, which doesn't count, since the crystal absorbs at or near those wavelengths.", "Sunlight (AM1.5G) offers 5.7 mA/cm² above the band gap of 2.55 eV, of which a film 500 nm thick on a mirror, with no reflection at its front, absorbs 4.0 by direct transitions. With only the radiative loss of a perfect absorber with that gap, a film's efficiency would be 8.2%. That is as uncertain as the absorption near the edge.", "The shift exceeds the gap that it corrects, so the strength of the absorption near the edge is uncertain. Where that absorption is strong, the index is uncertain too, even at long wavelengths. In a magnet one shift for all transitions is crude, and those within an ion's own shell, which colour many such crystals, are missing.", "The remaining notes are on the crystal's structure and ground state.", "Without a U, the gap in r²SCAN of a compound with moments on an open d shell can be several times too narrow."]}, "run_times": {"this_property": ["HSE06 single point with band energies (22 atoms, 3×3×3 k-mesh, bands at 8 k-points, spin-polarised): 27 s on 16 vCPUs (AMD EPYC).", "r²SCAN single point with independent-particle optics (22 atoms, 144 k-points, 72-point k-mesh for the optics, 161 bands, k·p interpolation between the k-points, spin-polarised): 62 s on 16 vCPUs (AMD EPYC).", "r²SCAN single point with independent-particle optics (22 atoms, 144 k-points, 1 k-point for the optics, 28 empty bands, spin-polarised): 25 s on 16 vCPUs (AMD EPYC).", "Together these used 30 vCPU-minutes."]}}